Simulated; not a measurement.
{"property": "hyperfine couplings of a paramagnetic defect, as ESR and ENDOR would see them", "host": "wurtzite AlN", "formula": "AlN", "defect": "Sc on a site of Al next to an interstitial H", "symbol": "Sc_Al–H_i", "charge": 0, "spin_S": "1/2", "method": "Every coupling is calculated by DFT, and not measured, in the plane-wave PAW program VASP 6.6.1 (a patched build), with the tensors as in Szász, Hornos, Marsman and Gali (Phys. Rev. B 88, 075202). Each is under its method's name: the screened hybrid HSE06; DD-PBE0, an unscreened hybrid with a share of 1/ε∞ = 0.236 of exact exchange (with ε∞ from r²SCAN in our DFT code); the meta-GGA r²SCAN; or the GGA PBEsol. With less exact exchange a trapped carrier tends to spread further. The cell has 160 sites, on r²SCAN's lattice from our DFT code, with the Γ point alone, a cutoff of 400 eV and the PAW files Al_GW, H, N and Sc_sv. The starting structure and the spin came from an earlier search over sites, shapes and spins, in r²SCAN and HSE06 in our DFT code. HSE06 relaxed it at that spin, aiming at forces under 0.05 eV/Å. Each method was then made self-consistent at that one structure and spin, from HSE06's orbitals. To show the one k-point's error, which is probably smaller in the hybrids, PBEsol was also run on a 2×2×2 Monkhorst–Pack mesh. The contact term includes VASP's perturbative term for the core's polarisation at N and Sc, which VASP finds with a GGA's potential in every method. It leaves out the frozen core's polarisation at Al. The calculation is scalar-relativistic, with no spin–orbit coupling, and so has no g shift and no orbital term. It has no vibrations either. Nuclear spins, moments and abundances are from EasySpin's table, after Stone (IAEA INDC(NDS)-0658 and 0650).", "lab_check": "For nuclei other than transition-metal guests' own, the method passed its check against 73 measured couplings of 45 centres: HSE06's median error in a coupling's size was 7%, with 65 within 30%. DD-PBE0's was 7%, r²SCAN's 10% and PBEsol's 19%. HSE06's median error in 16 measured quadrupole couplings' sizes was 8%, and 58 of 71 centres had the point group of their source's model. Signs weren't checked, and many of the measured values were read from abstracts or from others' tables. Another 8 measured centres have no finished calculation.", "known_error": "In tests in HSE06 on a few centres, the largest coupling of the atom with the most spin changed by up to 7% in a cell twice as large (5 centres, in SiC, AlN, Si₃N₄ and HfO₂), by up to 3% with a higher cutoff and finer grids (9 centres), and by under 1% when relaxed further (10). In the first two of those tests, weaker couplings changed by up to 11% and 6%. All of those were at the Γ point. For five more centres in smaller cells of InGaZnO₄, In₂O₃ and ZnO, three of them at a mean-value point, the higher cutoff and finer grids changed none by over 4%. In narrower gaps the spin reaches further, and the errors are larger: for Se⁺ in Si, in PBEsol, 512 sites on a mesh changed the nearest Si's coupling by about 20%, and a weaker one by over a factor of two. Each PAW file was tested on a few small radicals or free ions, against all-electron X2C in PySCF in the same functional, with the coupling's operator by our own code. Each isotope below has VASP's error in a for the worst test with s-like spin, and for the worst with pure p or d spin, whose a comes from polarisation alone, where there was such a test. Those errors are percentages of the all-electron HSE06 value, and a positive one lies on the side away from zero. With p or d spin, much of r²SCAN's and PBEsol's difference from HSE06 in a is this error in the core's treatment, so b and the atoms' spins compare the functionals more fairly. The field gradients weren't tested in that way. Quadrupole couplings of B, Zn, Ga, Ge and In may be somewhat off. Searching 61 defects again, with three times the random moves, found a lower state at 7 of their 183 stable charges (4%).", "definitions": "Couplings are for H = S·A·I, with the state's whole spin S, and include the sign of the isotope's magnetic moment. The isotropic part a is the contact term. The axial part b is half of the dipolar principal value of largest size, so an axial tensor has a + 2b along its axis and a − b across it. At g = 2, 28.0 MHz splits a line by 1 mT. Vzz is the electric field gradient's principal value of largest size, and η is |Vxx − Vyy|/|Vzz|. In the methods other than HSE06, b and Vzz are from the principal values whose axes lie nearest to HSE06's. An atom's spin is the net spin, in electrons, of all the space that is nearer to it than to any other atom, so a vacancy's is shared among its neighbours. The parts by angular momentum are those within its PAW sphere, which misses much of a diffuse orbital and can take in some of a neighbour's. Places are in Å from the defect's middle. They and the axes are in the Cartesian frame of the primitive cell below. A small v is a vacancy.", "notes": ["In the search this charge was never the lowest, at any Fermi level in the gap, so it would be seen only out of equilibrium, as after light or irradiation.", "The quadrupole coupling of Al may be somewhat too small, through its PAW file."], "structure_in_HSE06": {"in_words": "One H lies between the sites, with 2 Al at 2.01 Å, 1 Sc at 2.03 Å and 4 N at 2.09 to 2.33 Å. One Sc lies on a 4-fold site of Al, with 1 H at 2.03 Å and 4 N at 2.05 to 2.11 Å. Those two atoms are 2.03 Å apart.", "atoms_as_element_x_y_z_spin": ["H 0.78 0.45 0.47 0.53", "Sc -0.78 -0.45 -0.47 0.02", "Al 2.35 -0.46 -0.40 0.00", "Al 0.78 2.26 -0.40 0.00", "N 0.91 -1.46 -1.05 0.04", "N -2.48 -1.44 -1.03 0.02", "N -0.80 1.52 -1.05 0.04", "N 0.78 2.25 1.53 0.07", "N 2.34 -0.46 1.53 0.07", "N -0.79 -0.46 1.63 0.07", "N 2.34 1.35 -1.00 0.05", "Al 2.33 1.35 2.11 0.00", "Al -0.79 1.36 2.13 0.00", "Al 0.78 -1.36 2.13 0.00"]}, "spin_on_all_atoms_by_element": {"HSE06": {"Al": 0.06, "H": 0.53, "N": 0.39, "Sc": 0.02}, "DD-PBE0": {"Al": 0.06, "H": 0.52, "N": 0.39, "Sc": 0.02}, "r²SCAN": {"Al": 0.06, "H": 0.51, "N": 0.41, "Sc": 0.02}, "PBEsol": {"Al": 0.09, "H": 0.46, "N": 0.42, "Sc": 0.03}, "PBEsol on the mesh": {"Al": 0.08, "H": 0.46, "N": 0.43, "Sc": 0.03}}, "isotopes": {"¹H": {"I": "1/2", "γ/2π_MHz/T": 42.577, "natural_abundance_percent": 99.9885, "tests_on_radicals": {"with s-like spin": {"all_electron_a_in_HSE06_MHz": 1440, "VASP's_error_percent": {"HSE06": 0, "r²SCAN": 1, "PBEsol": 0}}}}, "⁴⁵Sc": {"I": "7/2", "γ/2π_MHz/T": 10.359, "Q_barn": -0.22, "natural_abundance_percent": 100.0, "tests_on_radicals": {"with pure d spin": {"all_electron_a_in_HSE06_MHz": -230, "VASP's_error_percent": {"HSE06": 3, "r²SCAN": -24, "PBEsol": 4}}, "with s-like spin": {"all_electron_a_in_HSE06_MHz": 1569, "VASP's_error_percent": {"HSE06": -4, "r²SCAN": 1, "PBEsol": -4}}, "VASP's_error_in_b_in_HSE06_percent": 13}}, "²⁷Al": {"I": "5/2", "γ/2π_MHz/T": 11.103, "Q_barn": 0.1466, "natural_abundance_percent": 100.0, "tests_on_radicals": {"with s-like spin": {"all_electron_a_in_HSE06_MHz": 640, "VASP's_error_percent": {"HSE06": -1, "r²SCAN": -5, "PBEsol": 0}}, "with pure p spin": {"all_electron_a_in_HSE06_MHz": -118, "VASP's_error_percent": {"HSE06": 4, "r²SCAN": 11, "PBEsol": -4}}, "VASP's_error_in_b_in_HSE06_percent": 0}}, "¹⁴N": {"I": "1", "γ/2π_MHz/T": 3.078, "Q_barn": 0.02044, "natural_abundance_percent": 99.632, "tests_on_radicals": {"with s-like spin": {"all_electron_a_in_HSE06_MHz": 127, "VASP's_error_percent": {"HSE06": 2, "r²SCAN": 13, "PBEsol": 5}}, "with pure p spin": {"all_electron_a_in_HSE06_MHz": 26.2, "VASP's_error_percent": {"HSE06": 6, "r²SCAN": 67, "PBEsol": 22}}, "VASP's_error_in_b_in_HSE06_percent": 3}}}, "about_the_shells": "No symmetry was imposed on the runs. The approximate point group has those of the crystal's operations that keep the nearby atoms within 0.07 Å (0.2 Å in a flexible network, if its bonds match), and the main spins and their couplings within 15%, in HSE06 or on a mesh if one was run. Spins and tensors are averaged over it, since the supercell and its k-point often have less symmetry than the defect. Where they split like nuclei by more than that, the group found is too low. A shell is the nuclei of one element that lie about as far from the defect's middle and whose principal values match within about 5% of the largest, by symmetry or by chance. Its values are their mean, and its place, neighbours and axis are those of one of them. Only the defect's own atoms, those with the most spin and the most strongly coupled are given, and none that lies nearly as close to the defect's image in the next cell. The values are for one frozen structure, whose spin can be gathered on fewer atoms than ESR finds. A real centre that hops or tunnels between like distortions shows their average, and one on another of the host's sites may differ.", "approximate_point_group": "Cs", "shells": [{"nucleus": "¹H", "count": 1, "role": "the defect's own and the one with the most spin in HSE06", "place_Å": "0.78 0.45 0.47", "neighbours": "2 Al at 2.01 Å, 1 Sc at 2.03 Å and 3 N at 2.09 to 2.15 Å", "spin_on_each_atom": {"HSE06": 0.526, "DD-PBE0": 0.523, "r²SCAN": 0.505, "PBEsol": 0.462, "PBEsol on the mesh": 0.459}, "spin_in_its_sphere_in_HSE06": {"s": 0.285, "p": 0.002}, "isotropic_a_MHz": {"HSE06": 1089, "DD-PBE0": 1086, "r²SCAN": 1088, "PBEsol": 922, "PBEsol on the mesh": 916}, "axial_b_MHz": {"HSE06": 2.36, "DD-PBE0": 2.35, "r²SCAN": 2.25, "PBEsol": 2.03, "PBEsol on the mesh": 2.1}, "principal_values_in_HSE06_MHz": [1093, 1086, 1086]}, {"nucleus": "⁴⁵Sc", "count": 1, "role": "the defect's own", "place_Å": "-0.78 -0.45 -0.47", "from_the_nearest_atom_with_the_most_spin_Å": 2.03, "neighbours": "1 H at 2.03 Å and 4 N at 2.05 to 2.11 Å", "spin_on_each_atom": {"HSE06": 0.024, "DD-PBE0": 0.024, "r²SCAN": 0.023, "PBEsol": 0.032, "PBEsol on the mesh": 0.033}, "spin_in_its_sphere_in_HSE06": {"s": -0.001, "p": 0.009, "d": 0.027}, "isotropic_a_MHz": {"HSE06": -17.0, "DD-PBE0": -16.8, "r²SCAN": -8.5, "PBEsol": -7.36, "PBEsol on the mesh": -6.84}, "core's_part_of_a_in_HSE06_MHz": -4.35, "axial_b_MHz": {"HSE06": 12.2, "DD-PBE0": 12.2, "r²SCAN": 12.5, "PBEsol": 13.0, "PBEsol on the mesh": 12.9}, "principal_values_in_HSE06_MHz": [-29.4, -29.0, 7.42], "axis_of_b_in_HSE06": "0.83 0.48 0.29", "quadrupole_coupling_eQVzz/h_MHz": {"HSE06": -16.0, "DD-PBE0": -16.1, "r²SCAN": -16.2, "PBEsol": -16.4, "PBEsol on the mesh": -16.5}, "η_in_HSE06": 0.81}, {"nucleus": "²⁷Al", "count": 2, "place_Å": "0.77 4.05 2.10", "from_the_nearest_atom_with_the_most_spin_Å": 3.95, "neighbours": "4 N at 1.88 to 1.90 Å", "spin_on_each_atom": {"HSE06": 0.011, "DD-PBE0": 0.011, "r²SCAN": 0.012, "PBEsol": 0.012, "PBEsol on the mesh": 0.011}, "spin_in_its_sphere_in_HSE06": {"s": 0.003, "p": 0.006, "d": 0.002}, "isotropic_a_MHz": {"HSE06": 24.5, "DD-PBE0": 24.8, "r²SCAN": 26.7, "PBEsol": 27.0, "PBEsol on the mesh": 23.3}, "axial_b_MHz": {"HSE06": 2.76, "DD-PBE0": 2.77, "r²SCAN": 2.86, "PBEsol": 2.78, "PBEsol on the mesh": 2.8}, "principal_values_in_HSE06_MHz": [30.0, 21.8, 21.7], "axis_of_b_in_HSE06": "-0.02 0.97 0.25", "quadrupole_coupling_eQVzz/h_MHz": {"HSE06": 1.66, "DD-PBE0": 1.66, "r²SCAN": 1.64, "PBEsol": 1.63, "PBEsol on the mesh": 1.62}, "η_in_HSE06": 0.54}, {"nucleus": "²⁷Al", "count": 1, "place_Å": "-2.36 -1.36 2.12", "from_the_nearest_atom_with_the_most_spin_Å": 3.98, "neighbours": "4 N at 1.87 to 1.89 Å", "spin_on_each_atom": {"HSE06": 0.011, "DD-PBE0": 0.011, "r²SCAN": 0.011, "PBEsol": 0.012, "PBEsol on the mesh": 0.011}, "spin_in_its_sphere_in_HSE06": {"s": 0.003, "p": 0.005, "d": 0.002}, "isotropic_a_MHz": {"HSE06": 24.8, "DD-PBE0": 25.2, "r²SCAN": 26.5, "PBEsol": 28.0, "PBEsol on the mesh": 22.0}, "axial_b_MHz": {"HSE06": 2.57, "DD-PBE0": 2.59, "r²SCAN": 2.61, "PBEsol": 2.64, "PBEsol on the mesh": 2.72}, "principal_values_in_HSE06_MHz": [30.0, 22.3, 22.2], "axis_of_b_in_HSE06": "0.85 0.49 -0.18", "quadrupole_coupling_eQVzz/h_MHz": {"HSE06": 1.48, "DD-PBE0": 1.48, "r²SCAN": 1.44, "PBEsol": 1.47, "PBEsol on the mesh": 1.43}, "η_in_HSE06": 0.63}, {"nucleus": "¹⁴N", "count": 2, "place_Å": "0.78 2.25 1.53", "from_the_nearest_atom_with_the_most_spin_Å": 2.09, "neighbours": "4 Al at 1.89 to 1.93 Å and 1 H at 2.09 Å", "spin_on_each_atom": {"HSE06": 0.068, "DD-PBE0": 0.068, "r²SCAN": 0.071, "PBEsol": 0.067, "PBEsol on the mesh": 0.067}, "spin_in_its_sphere_in_HSE06": {"s": 0.005, "p": 0.048}, "isotropic_a_MHz": {"HSE06": 12.1, "DD-PBE0": 12.0, "r²SCAN": 13.7, "PBEsol": 9.95, "PBEsol on the mesh": 9.05}, "core's_part_of_a_in_HSE06_MHz": -3.44, "axial_b_MHz": {"HSE06": 3.81, "DD-PBE0": 3.8, "r²SCAN": 3.99, "PBEsol": 3.58, "PBEsol on the mesh": 3.58}, "principal_values_in_HSE06_MHz": [19.7, 8.26, 8.23], "axis_of_b_in_HSE06": "0.03 0.79 0.61", "quadrupole_coupling_eQVzz/h_MHz": {"HSE06": 0.24, "DD-PBE0": 0.24, "r²SCAN": 0.24, "PBEsol": 0.24, "PBEsol on the mesh": 0.22}, "η_in_HSE06": 0.33}, {"nucleus": "¹⁴N", "count": 1, "place_Å": "-0.79 -0.46 1.63", "from_the_nearest_atom_with_the_most_spin_Å": 2.15, "neighbours": "3 Al at 1.87 to 1.88 Å, 1 Sc at 2.11 Å and 1 H at 2.15 Å", "spin_on_each_atom": {"HSE06": 0.066, "DD-PBE0": 0.066, "r²SCAN": 0.067, "PBEsol": 0.068, "PBEsol on the mesh": 0.069}, "spin_in_its_sphere_in_HSE06": {"s": 0.004, "p": 0.046}, "isotropic_a_MHz": {"HSE06": 10.3, "DD-PBE0": 10.2, "r²SCAN": 11.9, "PBEsol": 8.04, "PBEsol on the mesh": 7.19}, "core's_part_of_a_in_HSE06_MHz": -3.37, "axial_b_MHz": {"HSE06": 3.73, "DD-PBE0": 3.74, "r²SCAN": 3.82, "PBEsol": 3.59, "PBEsol on the mesh": 3.71}, "principal_values_in_HSE06_MHz": [17.7, 6.55, 6.5], "axis_of_b_in_HSE06": "0.71 0.41 -0.57", "quadrupole_coupling_eQVzz/h_MHz": {"HSE06": -0.76, "DD-PBE0": -0.76, "r²SCAN": -0.72, "PBEsol": -0.69, "PBEsol on the mesh": -0.71}, "η_in_HSE06": 0.18}, {"nucleus": "¹⁴N", "count": 1, "place_Å": "2.34 1.35 -1.00", "from_the_nearest_atom_with_the_most_spin_Å": 2.33, "neighbours": "4 Al at 1.88 to 1.91 Å", "spin_on_each_atom": {"HSE06": 0.054, "DD-PBE0": 0.054, "r²SCAN": 0.056, "PBEsol": 0.055, "PBEsol on the mesh": 0.056}, "spin_in_its_sphere_in_HSE06": {"s": 0.003, "p": 0.038}, "isotropic_a_MHz": {"HSE06": 7.55, "DD-PBE0": 7.47, "r²SCAN": 8.87, "PBEsol": 6.27, "PBEsol on the mesh": 5.44}, "core's_part_of_a_in_HSE06_MHz": -2.76, "axial_b_MHz": {"HSE06": 3.05, "DD-PBE0": 3.05, "r²SCAN": 3.2, "PBEsol": 2.91, "PBEsol on the mesh": 3.0}, "principal_values_in_HSE06_MHz": [13.7, 4.53, 4.47], "axis_of_b_in_HSE06": "0.72 0.42 -0.56", "quadrupole_coupling_eQVzz/h_MHz": {"HSE06": 0.07, "DD-PBE0": 0.07, "r²SCAN": 0.08, "PBEsol": 0.07, "PBEsol on the mesh": 0.07}}, {"nucleus": "¹⁴N", "count": 2, "place_Å": "0.91 -1.46 -1.05", "from_the_nearest_atom_with_the_most_spin_Å": 2.44, "neighbours": "3 Al at 1.86 to 1.87 Å and 1 Sc at 2.05 Å", "spin_on_each_atom": {"HSE06": 0.038, "DD-PBE0": 0.038, "r²SCAN": 0.039, "PBEsol": 0.039, "PBEsol on the mesh": 0.04}, "spin_in_its_sphere_in_HSE06": {"s": 0.002, "p": 0.027}, "isotropic_a_MHz": {"HSE06": 3.96, "DD-PBE0": 3.9, "r²SCAN": 4.95, "PBEsol": 2.86, "PBEsol on the mesh": 2.36}, "core's_part_of_a_in_HSE06_MHz": -1.99, "axial_b_MHz": {"HSE06": 2.28, "DD-PBE0": 2.29, "r²SCAN": 2.33, "PBEsol": 2.17, "PBEsol on the mesh": 2.21}, "principal_values_in_HSE06_MHz": [8.53, 1.69, 1.67], "axis_of_b_in_HSE06": "0.07 0.80 0.60", "quadrupole_coupling_eQVzz/h_MHz": {"HSE06": -0.94, "DD-PBE0": -0.94, "r²SCAN": -0.89, "PBEsol": -0.87, "PBEsol on the mesh": -0.87}, "η_in_HSE06": 0.05}], "agreement_between_methods": {"about": "Each is against HSE06. The overlap is 1 − Σ|s − s′|/Σ(|s| + |s′|) over all atoms, and is 1 where their spins are the same. The counts and the mean are over the shells above that have a principal value of 5 MHz or more in HSE06, and the mean is of the changes' sizes, in the principal value whose axis lies nearest to that of HSE06's largest. DD-PBE0 has nearly HSE06's share of exact exchange in this host, so their agreement is little test.", "DD-PBE0": {"overlap_of_the_atoms'_spins": 1.0, "shells_with_the_same_sign_of_a": "8 of 8", "same_strongest_shell": true, "mean_change_in_the_largest_principal_value_percent": 1}, "r²SCAN": {"overlap_of_the_atoms'_spins": 0.98, "shells_with_the_same_sign_of_a": "8 of 8", "same_strongest_shell": true, "mean_change_in_the_largest_principal_value_percent": 11}, "PBEsol": {"overlap_of_the_atoms'_spins": 0.94, "shells_with_the_same_sign_of_a": "8 of 8", "same_strongest_shell": true, "mean_change_in_the_largest_principal_value_percent": 15}}, "host_crystal": {"space_group": "P6_3mc", "primitive_cell_Å": ["3.1071 0.0000 0.0000", "-1.5536 2.6908 0.0000", "0.0000 0.0000 4.9789"], "supercell_matrix": [[-4, 0, 0], [1, -2, 2], [2, 5, 0]], "nearest_image_Å": 12.4}, "run_times": ["a rough start in PBEsol or PBEsol+U, an HSE06 relaxation, and the couplings in HSE06 and then in the three other methods, and in PBEsol on a mesh, in VASP (161 atoms): 3,751 s on 16 vCPUs (AMD EPYC)."]}